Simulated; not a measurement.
{"formula": "Be2GeSiN4", "space_group": "I-4", "property": "surface energy and band edges", "of": {"face": "(1 1 2)", "terminations": ["1.5 N (out of 4 N), with Be2GeSi at 1.75 Å beneath it as cut", "2.5 N (out of 4 N), with Be2GeSi at 0.58 Å beneath it as cut"]}, "method": {"name": "r²SCAN on a slab", "program": "dft"}, "notes": ["The cut shares one plane's atoms unevenly between the two sides, and a face that ends in a whole plane can have very different values.", "The cut breaks 13.6 Be–N (1.76 to 1.78 Å), 8.5 Ge–N (1.85 Å) and 1.7 Si–N (1.75 Å) bonds per nm², for the two new faces together.", "The slab's two sides differ, so its energy and stress are their means, and any pair of numbers is in the order of the terminations.", "The slab is bare and stoichiometric. A learned potential (PET-OMat) chose its cut.", "The remaining notes are on the crystal's structure and ground state.", "The gap in r²SCAN is typically 20 to 30% too narrow, by our tests."], "caution": "Some of these results are doubtful; see the notes after them.", "structure": {"cell": {"a": 4.115, "c": 8.267}, "sites": [["Be", "2a", 0, 0, 0], ["Be", "2c", 0, 0.5, 0.25], ["Ge", "2b", 0, 0, 0.5], ["Si", "2d", 0, 0.5, 0.75], ["N", "8g", 0.2377, 0.2441, 0.8704]], "relaxed_in": "r²SCAN", "starting_structure": "a calculated one from the Open Quantum Materials Database", "slab": {"atoms": 128, "thickness_A": 19.0, "surface_cell": {"a": 7.71, "b": 7.71, "gamma": 82.0}}}, "values": {"mean_surface_energy_J_per_m2": null, "ionisation_energy_eV": null, "electron_affinity_eV": null}, "ground_state": {"method": "r²SCAN", "program": "dft", "energy_above_hull_meV_per_atom": 7, "magnetic_order": "none"}, "notes_on_the_results": {"notes": ["As cut, the slab has an electric field inside, from a polar cut or from charge that passes between its sides, and it wasn't relaxed. Another termination of this face needn't have one. Such a field tilts a slab's levels, and makes its energy depend on its thickness. So its figures are unreliable, and none is given as a value."], "on_the_method": {"known_error": "None applies, since it gives no value."}}, "run_times": {"this_property": ["The learned potential PET-OMat, first guess at the structure, which DFT may not use (8 atoms): 9 s on 4 vCPUs (Intel Xeon).", "The learned potential PET-OMat, screening and relaxations of candidate slabs, 5 runs (at most 128 atoms): from 48 s (1 face) to 8.4 min (14 faces) on 16 vCPUs, summing to 13 min.", "r²SCAN single point, 25 runs: from 14 s (40 atoms, 25 k-points, cell with vacuum) to 8.0 min (128 atoms, 64 k-points, cell with vacuum) on 16 vCPUs, summing to 34 min.", "r²SCAN single point, 11 runs: from 6 s (8 atoms, 144 k-points) to 40 s (64 atoms, 10 k-points, cell with vacuum) on 4 vCPUs, summing to 3.1 min.", "r²SCAN relaxation in a fixed cell (32 atoms, 16 k-points, cell with vacuum, 5 steps): 4 s on one H100 GPU.", "r²SCAN relaxation in a fixed cell, 3 runs (cell with vacuum, 5 steps): from 19 s (64 atoms, 8 k-points) to 53 s (96 atoms, 8 k-points) on 16 vCPUs (AMD EPYC), summing to 99 s.", "r²SCAN single point with band energies, 2 runs (cell with vacuum): 42 s (48 atoms, 16 k-points, bands at 38 k-points) and 97 s (96 atoms, 10 k-points, bands at 26 k-points) on 16 vCPUs (AMD EPYC).", "r²SCAN single point with band energies, 2 runs (8 atoms, bands at 1 k-point): 6 s (75 k-points) and 7 s (5×5×5 k-mesh) on 4 vCPUs (AMD EPYC).", "HSE06 single point with band energies (8 atoms, 75 k-points, bands at 1 k-point): 5 s on 16 vCPUs (AMD EPYC).", "HSE06 single point, 2 runs (cell with vacuum): 1.8 min (32 atoms, 9 k-points) and 10 min (64 atoms, 6 k-points) on 16 vCPUs (AMD EPYC).", "Together these used 17 vCPU-hours and 4 s of an H100.", "These runs were for 8 cuts of its faces together."]}}